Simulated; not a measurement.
{"formula": "Zn2SnS4", "space_group": "P-42m", "property": "refractive index and optical absorption", "method": {"name": "r²SCAN by independent particles, moved to HSE06's gap, without excitons, local fields, phonons or spin–orbit coupling", "program": "dft", "known_error": "In our tests on 54 crystals with direct gaps over 1.2 eV, it missed the refractive index measured below the gap by 3% on average, while Abbe numbers were about a quarter too high, and absorption near the edge was often only half the measured."}, "notes": ["The onsets share the error of HSE06's gap. In our tests on 150 semiconductors to which it gave 1 to 4 eV, HSE06 missed the measured gap by 0.3 eV on average, and was up to about 1 eV too narrow in ionic ones.", "The remaining notes are on the crystal's structure and ground state.", "The gap in r²SCAN is typically 20 to 30% too narrow, by our tests."], "caution": "The crystal's structure or ground state is in some doubt; see the notes after the results.", "structure": {"cell": {"a": 5.417, "c": 5.317}, "sites": [["Zn", "2e", 0.5, 0, 0], ["Sn", "1b", 0.5, 0.5, 0.5], ["S", "4n", 0.2352, 0.2352, 0.2534]], "relaxed_in": "r²SCAN", "starting_structure": "a calculated one from the Alexandria database"}, "values": {"refractive_index_at_long_wavelengths": 2.38, "electronic_permittivity": 5.65, "refractive_index_at_589_nm": 2.54, "refractive_index_at_589_nm_by_polarisation": {"across c": 2.55, "along c": 2.52}, "birefringence_at_long_wavelengths": 0.034, "birefringence_at_589_nm": 0.036, "abbe_number": null, "onset_of_direct_absorption_at_1_per_μm_eV": 2.4, "onset_above_band_gap_eV": 0.12, "onset_of_direct_absorption_at_10_per_μm_eV": 3.5, "direct_absorption_at_589_nm_per_μm": 0, "efficiency_of_an_ideal_solar_cell_0.5_μm_thick_by_direct_absorption_percent": 14.3}, "ground_state": {"method": "r²SCAN", "program": "dft", "energy_above_hull_meV_per_atom": 48, "magnetic_order": "none"}, "notes_on_the_results": {"notes": ["Every transition is moved up by 0.64 eV, which makes the least direct gap 2.28 eV, as in HSE06. That is also its band gap.", "The transition across r²SCAN's least direct gap, at Γ, is allowed: its Kane energy 2|p|²/m is 1.30 eV, as a mean over polarisations (0.00 across c and 3.9 along c). Another strong transition lies only 0.12 eV higher, and isn't counted.", "Some polarisation reaches 1 per μm at 2.31 eV, and at 2.42 eV all of them do, a spread of 0.11 eV. By axis, it is first reached at 2.42 eV across c and 2.31 eV along c.", "Up to 9 eV, the mean ε₂, smoothed by 0.1 eV, has peaks of 11 at 6.4 eV and 8.9 at 8.1 eV.", "The mean index rises by 0.1604 from 656 to 486 nm, for an Abbe number of 9.6, which doesn't count, since the crystal absorbs at or near those wavelengths.", "Sunlight (AM1.5G) offers 9.3 mA/cm² above the band gap of 2.28 eV, of which a film 500 nm thick on a mirror, with no reflection at its front, absorbs 7.9. With only the radiative loss of a perfect absorber with that gap, a film's efficiency would be 14.3%.", "The remaining notes are on the crystal's structure and ground state.", "Another structure of this formula, one built by analogy in space group I-42m, lies 5 meV per atom below the crystal."]}, "run_times": {"this_property": ["HSE06 single point with band energies (7 atoms, 54 k-points, bands at 2 k-points): 13 s on 16 vCPUs (Intel Xeon).", "r²SCAN single point with independent-particle optics (7 atoms, 108 k-points, 61 bands, k·p interpolation between the k-points): 15 s on 4 vCPUs (AMD EPYC).", "r²SCAN single point with independent-particle optics (7 atoms, 108 k-points, 1 k-point for the optics, 13 empty bands): 7 s on 4 vCPUs (AMD EPYC).", "Together these used 4.9 vCPU-minutes."]}}